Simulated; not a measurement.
{"formula": "Co3NiB4", "space_group": "Pm", "property": "electric field gradients and quadrupole couplings", "method": {"name": "r²SCAN", "program": "our DFT code", "known_error": "In our tests on 74 crystals, 83 quadrupole couplings of various elements lay typically 10% from the measured ones, and within 25% four times in five, though small ones can be far off."}, "notes": ["The gradients are for atoms at rest. Vzz is the tensor's principal value of largest size. A coupling is the size of eQVzz/h, for the isotope's tabulated quadrupole moment Q (Stone, IAEA, INDC(NDS)-0833, 2021). A site's number counts its element's sites in the structure's order.", "The gradient at Ni is less sure than the known error says. In our repeats of gradients over 0.3 × 10²¹ V/m² that passed our other checks, our DFT code's and VASP's sizes differed by over a quarter at 17 of 48 sites of Ni and 12 of 44 of Ir, against 4% of all others.", "The remaining notes are on the crystal's structure and ground state.", "r²SCAN puts the magnetic metals Cr, Fe and Co too low in energy beside many of their compounds, so one that has been made can seem unstable, most of all where that element is among its competing phases."], "caution": "Some of these results are doubtful; see the notes after them.", "structure": {"cell": {"a": 3.867, "b": 2.99, "c": 5.295, "beta": 90.58}, "sites": [["Co", "1a", 0, 0, 0], ["Co", "1a", 0.2576, 0, 0.5031], ["Co", "1b", 0.5024, 0.5, 0.1458], ["Ni", "1b", 0.7574, 0.5, 0.6453], ["B", "1a", 0.4986, 0, 0.8613], ["B", "1a", 0.7562, 0, 0.3496], ["B", "1b", 0.0068, 0.5, 0.2876], ["B", "1b", 0.2547, 0.5, 0.7934]], "relaxed_in": "r²SCAN", "starting_structure": "a guess, made by putting other elements into another crystal's structure, and relaxing or resizing it with learned potentials"}, "values": {"sites": {"Co1": {"Vzz_1e21_V_per_m2": 1.0, "asymmetry": 0.67, "isotope": "59Co", "quadrupole_coupling_size_MHz": 10.1, "highest_NQR_line_MHz": 2.07}, "Co2": {"Vzz_1e21_V_per_m2": -1.19, "asymmetry": 0.64, "isotope": "59Co", "quadrupole_coupling_size_MHz": 12.1, "highest_NQR_line_MHz": 2.48}, "Co3": {"Vzz_1e21_V_per_m2": -1.71, "asymmetry": 0.6, "isotope": "59Co", "quadrupole_coupling_size_MHz": 17.3, "highest_NQR_line_MHz": 3.58}, "Ni": {"Vzz_1e21_V_per_m2": 1.07, "asymmetry": 0.29, "isotope": "61Ni", "quadrupole_coupling_size_MHz": 4.19, "highest_NQR_line_MHz": 2.12}, "B1": {"Vzz_1e21_V_per_m2": -0.17, "asymmetry": 0.23, "Vzz_axis": "at 56° to its shortest bond (to B)", "isotope": "11B", "quadrupole_coupling_size_MHz": 0.166, "highest_NQR_line_MHz": 0.084}, "B2": {"Vzz_1e21_V_per_m2": 0.26, "asymmetry": 0.84, "Vzz_axis": "at 74° to its shortest bond (to B)", "isotope": "11B", "quadrupole_coupling_size_MHz": 0.253, "highest_NQR_line_MHz": 0.141}, "B3": {"Vzz_1e21_V_per_m2": 0.35, "asymmetry": 0.42, "Vzz_axis": "at 70° to its shortest bond (to B)", "isotope": "11B", "quadrupole_coupling_size_MHz": 0.344, "highest_NQR_line_MHz": 0.177}, "B4": {"Vzz_1e21_V_per_m2": -0.19, "asymmetry": 0.61, "Vzz_axis": "along b", "isotope": "11B", "quadrupole_coupling_size_MHz": 0.183, "highest_NQR_line_MHz": 0.097}}}, "ground_state": {"method": "r²SCAN", "program": "our DFT code", "energy_above_hull_meV_per_atom": 6, "magnetic_order": "none"}, "notes_on_the_results": {"notes": ["By Löwdin's projections, B2's p orbital along the axis of Vzz holds 0.91 electrons, and the two across it 0.91 each on average; B3's p orbital along the axis of Vzz holds 0.90 electrons, and the two across it 0.92 each on average; B4's p orbital along the axis of Vzz holds 0.89 electrons, and the two across it 0.93 each on average. These counts move charge from anions to cations, so they compare only between sites with like neighbours, and to about 0.03 electron. In our tests an imbalance of under 0.2 electron followed the gradient poorly.", "At Co1, Co2, Co3 and Ni, a coarser mesh of k-points may change the gradient by up to a quarter, or by 0.04 × 10²¹ V/m² where it is small.", "Where the asymmetry is near 1, Vzz's sign and axis say little."]}, "run_times": {"this_property": ["Our DFT code, r²SCAN single point with electric field gradients, 2 runs (8 atoms): 22 s (2,860 k-points) and 59 s (6,270 k-points) on 16 vCPUs (AMD EPYC).", "Our DFT code, r²SCAN single point (8 atoms, 1,400 k-points): 25 s on 16 vCPUs (AMD EPYC).", "Together these used 28 vCPU-minutes."]}}